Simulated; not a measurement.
{"formula": "La4SbAs2Se", "space_group": "P2/m", "property": "plasma frequency and Fermi velocity", "method": {"name": "r²SCAN+rVV10", "program": "The DFT code and BoltzTraP2 26.3.1", "known_error": "In our tests on 28 metals, its plasma frequencies missed the measured ones by 13% in the median and were mostly too high, most of all in the magnets Fe and FeSn, at 1.7 and 2.6 times the measured."}, "notes": ["BoltzTraP2 interpolated the bands from 666 irreducible k-points. The sums over the Fermi surface are at 300 K, without spin–orbit coupling. The plasma frequency is Drude's, unscreened. All electrons are taken to have one mean free path λ, which isn't calculated. Correlations that make electrons heavier are left out."], "structure": {"cell": {"a": 7.624, "b": 4.41, "c": 7.675, "beta": 109.31}, "sites": [["La", "2m", 0.2486, 0, 0.7383], ["La", "2n", 0.2577, 0.5, 0.2628], ["Sb", "1a", 0, 0, 0], ["As", "1f", 0, 0.5, 0.5], ["As", "1g", 0.5, 0, 0.5], ["Se", "1e", 0.5, 0.5, 0]], "relaxed_in": "r²SCAN+rVV10", "starting_structure": "a calculated one from the Alexandria database"}, "values": {"plasma_frequency_eV": 3.23, "rms_fermi_velocity_1e5_m_per_s": 6.64, "resistivity_times_mean_free_path_1e-16_ohm_m2": 31.5, "lowest_plasma_frequency_eV": 3.19, "highest_plasma_frequency_eV": 3.25, "resistivity_times_mean_free_path_along_best_axis_1e-16_ohm_m2": 31.2, "resistivity_times_mean_free_path_along_worst_axis_1e-16_ohm_m2": 32.0}, "ground_state": {"method": "r²SCAN+rVV10", "program": "dft", "energy_above_hull_meV_per_atom": 16, "magnetic_order": "none"}, "notes_on_the_results": {"notes": ["The plasma frequency is 3.25 eV at 11° from a, 3.24 along b and 3.19 at 11° from the normal to the ab plane, with a root mean square of 3.23. On their own k-mesh, these sums have 0.28 states per eV and atom at the Fermi level.", "The resistivity times λ is 31.2 × 10⁻¹⁶ Ω m² at 18° from the normal to the bc plane, 31.3 along b and 32.0 at 18° from c, with a harmonic mean of 31.5."]}, "run_times": {"this_property": ["r²SCAN+rVV10 single point with band energies, 5 runs (8 atoms, 200 k-points): from 13 s (bands at 241 k-points) to 28 s (bands at 666 k-points) on 16 vCPUs (AMD EPYC), summing to 97 s.", "BoltzTraP2, band interpolation and Boltzmann transport, 3 runs (8 atoms, 2 bands): from 3 s (241 irreducible k-points) to 4 s (100 irreducible k-points) on 4 vCPUs (AMD EPYC), summing to 10 s.", "Together these used 27 vCPU-minutes."]}}